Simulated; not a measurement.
{"formula": "IrPd8Pt2", "space_group": "C2/m", "property": "electric field gradients and quadrupole couplings", "method": {"name": "r²SCAN", "program": "our DFT code", "known_error": "These runs use our DFT code's usual PAW data, as the ground state did."}, "notes": ["The gradients are for atoms at rest. Vzz is the tensor's principal value of largest size. A coupling is the size of eQVzz/h, for the isotope's tabulated quadrupole moment Q (Stone, IAEA, INDC(NDS)-0833, 2021). A site's number counts its element's sites in the structure's order.", "Spin–orbit coupling is left out, which can move the gradients at and beside Ir and Pt. In our tests it moved some heavy elements' by next to nothing, and Bi's in Bi₂Se₃ by over half.", "We haven't compared a gradient at Pt with measurement, so the known error doesn't cover it.", "The gradients are those of the magnetic state, whose order, uneven filling of the orbitals or slight distortion can give a site a gradient or an asymmetry that the structure's symmetry forbids. Where it makes a site's atoms differ, the largest is given. An NQR line leaves out the hyperfine field of that order, which would split it.", "The remaining notes are on the crystal's structure and ground state.", "The magnetic orders were compared without spin–orbit coupling, which is strong on Ir, and can change which is lowest.", "r²SCAN can give a metal moments that are too large, or that the real one lacks, and can choose the wrong order."], "caution": "Some of these results are doubtful; see the notes after them.", "values": {"sites": {"Ir": {"Vzz_1e21_V_per_m2": -2.07, "asymmetry": 0.56, "Vzz_axis": "at 44° to its shortest bond (to Pd)", "isotope": "191Ir", "quadrupole_coupling_size_MHz": 40.8, "highest_NQR_line_MHz": 21.4}, "Pd1": {"Vzz_1e21_V_per_m2": 2.17, "asymmetry": 0.11, "isotope": "105Pd", "quadrupole_coupling_size_MHz": 34.7, "highest_NQR_line_MHz": 10.4}, "Pd2": {"Vzz_1e21_V_per_m2": 1.84, "asymmetry": 0.07, "isotope": "105Pd", "quadrupole_coupling_size_MHz": 29.4, "highest_NQR_line_MHz": 8.82}, "Pd3": {"Vzz_1e21_V_per_m2": -2.71, "asymmetry": 0.01, "isotope": "105Pd", "quadrupole_coupling_size_MHz": 43.2, "highest_NQR_line_MHz": 13.0}, "Pd4": {"Vzz_1e21_V_per_m2": -1.71, "asymmetry": 0.01, "isotope": "105Pd", "quadrupole_coupling_size_MHz": 27.4, "highest_NQR_line_MHz": 8.21}, "Pt": {"Vzz_1e21_V_per_m2": -1.26, "asymmetry": 0.36}}}, "structure": {"cell": {"a": 14.118, "b": 3.893, "c": 6.18, "beta": 105.07}, "sites": [["Ir", "2a", 0, 0, 0], ["Pd", "4i", 0.0897, 0, 0.4501], ["Pd", "4i", 0.1806, 0, 0.907], ["Pd", "4i", 0.3653, 0, 0.8218], ["Pd", "4i", 0.4549, 0, 0.269], ["Pt", "4i", 0.2729, 0, 0.3656]], "relaxed_in": "r²SCAN", "starting_structure": "a calculated one from the Alexandria database"}, "ground_state": {"method": "r²SCAN", "program": "our DFT code", "energy_above_hull_meV_per_atom": 58, "magnetic_order": "ferromagnetic"}, "notes_on_the_results": {"notes": ["At Ir, a coarser mesh of k-points changes the gradient by 14%.", "By Löwdin's projections in our DFT code, Ir's d orbitals hold 7.84 electrons, and dxy + dx²−y² − (dxz + dyz)/2 − dz² is −0.02, with z along the axis of Vzz. These counts move charge from anions to cations, so they compare only between sites with like neighbours, and to about 0.03 electron. A positive imbalance makes Vzz more positive, but uneven p orbitals, which aren't counted, often outweigh it.", "The gradient at Pd1, Pd2, Pd3, Pd4 and Pt is what is left of large parts that cancel. In our repeats of gradients over 0.3 × 10²¹ V/m² that passed our other checks, our DFT code's and VASP's sizes differed by over a quarter at 3 of 36 sites of Pd.", "The gradient at Ir is less sure than the known error says.", "At Pd1, Pd2, Pd3, Pd4 and Pt, a coarser mesh of k-points may change the gradient by up to a quarter, or by 0.04 × 10²¹ V/m² where it is small.", "The remaining notes are on the crystal's structure and ground state.", "Spin–orbit coupling takes the ground state's largest spin moment from 0.96 to 0.41 μB."]}, "run_times": {"this_property": ["Our DFT code, r²SCAN single point with electric field gradients (11 atoms, 1,280 k-points, spin-polarised): 1.7 min on 16 vCPUs (Intel Xeon).", "Our DFT code, r²SCAN single point with electric field gradients on a coarser k-mesh as a check (11 atoms, 600 k-points, spin-polarised): 82 s on 16 vCPUs (Intel Xeon).", "Our DFT code, r²SCAN single point (11 atoms, 600 k-points, spin-polarised): 98 s on 16 vCPUs (Intel Xeon).", "Together these used 75 vCPU-minutes."]}}